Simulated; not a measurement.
{"formula": "LiInSe2", "space_group": "I-42d", "property": "piezoelectric response", "method": {"name": "r²SCAN+rVV10, from the Berry phases and stresses of strained cells, the Born charges and the vibrations at Γ, at 0 K, with the response to a field in r²SCAN", "program": "dft", "known_error": "In our tests of r²SCAN on three crystals like wurtzite, d₃₃ was 2 to 20% from the measured one, and a soft crystal's coefficients, or those whose electrons' and atoms' parts largely cancel, can be much further off."}, "notes": ["The coefficients are the independent ones of one domain, in Voigt's notation, with x along a and y in the plane of a and b. e is for a held strain, and d for a free crystal. Both change sign in the inverted crystal.", "The remaining notes are on the crystal's structure and ground state.", "The gap in r²SCAN+rVV10 is typically 20 to 30% too narrow, by our tests."], "caution": "Some of these results are doubtful; see the notes after them.", "structure": {"cell": {"a": 5.948, "c": 11.687}, "sites": [["Li", "4a", 0, 0, 0], ["In", "4b", 0, 0, 0.5], ["Se", "8d", 0.241, 0.25, 0.125]], "relaxed_in": "r²SCAN+rVV10", "starting_structure": "a calculated one from the Materials Project"}, "values": {"largest_longitudinal_e_C_per_m2": 0.19, "largest_longitudinal_d_pC_per_N": 4.3, "largest_shear_d_pC_per_N": 9.2, "size_of_hydrostatic_d_pC_per_N": 0.0, "largest_longitudinal_g_mV_m_per_N": 58.9, "largest_thickness_coupling_k2_percent": 0.7, "largest_shear_thickness_coupling_k2_percent": 1.7, "largest_clamped_film_e31f_C_per_m2": 0.18, "largest_harvesting_figure_GPa": 0.4, "e_C_per_m2": {"e14": 0.15, "e36": 0.18}, "d_pC_per_N": {"d14": 6.7, "d36": 9.2}, "elastic_constants_GPa": {"C11": 45.3, "C12": 28.0, "C13": 32.1, "C33": 51.6, "C44": 22.6, "C66": 19.4}}, "ground_state": {"method": "r²SCAN+rVV10", "program": "dft", "energy_above_hull_meV_per_atom": 0, "magnetic_order": "none"}, "notes_on_the_results": {"notes": ["The longitudinal e is largest in size along (x, y, z) = (0.58, 0.58, 0.58), at +0.19 C/m². Of that, −0.54 comes from the electrons with the atoms held, and +0.73 from the atoms' shifts.", "A plate's most nearly longitudinal thickness vibration has a coupling k² of up to 0.7%, with the plate's normal along (x, y, z) = (0.60, 0.60, 0.54). Along it, the static permittivity with the cell held is 8.2, and the stiffness against stretching is 64 GPa. A shear thickness vibration's k² is up to 1.7%, with the normal along (x, y, z) = (0.73, 0.00, 0.68). Its motion is along (x, y, z) = (0.00, 1.00, 0.00), with an e of 0.16 C/m² in size and a stiffness at zero field of 20.9 GPa. The static permittivity along that normal is 8.4.", "In a film that its substrate holds in the plane, the transverse coefficient e₃₁,f, which is the charge on its faces for a stretch in the plane, is up to 0.18 C/m² in size, with the film's normal along c. With that normal, e₃₁,f is −0.18 C/m² for a stretch along (x, y, z) = (0.71, −0.71, 0.00), against +0.18 for one across that. Of the −0.18, +0.51 comes from the electrons with the atoms held, and −0.69 from the atoms' shifts, to which the vibration at 206 cm⁻¹ (69% Se and 31% In, by kinetic energy) gives −0.55. The harvesting figure e₃₁,f²/ε is up to 0.40 GPa, with the normal along c, where the film's relative permittivity is 9.1.", "In size, the largest longitudinal d is 4.3 pC/N, along (x, y, z) = (0.58, 0.58, 0.58). The largest voltage coefficient g of a plate with electrodes on its faces, which is d over the free crystal's permittivity, both along its normal, is 58.9 mV m/N, along (x, y, z) = (0.59, 0.59, 0.56). The largest shear coefficient of any cut is 9.2 pC/N in size, with the field along c, and the shear in the plane normal to the field. The crystal isn't polar, so an equal pressure on all sides gives no polarisation.", "The electrons' and the atoms' parts largely cancel, so e and the figures that follow from it are rough."]}, "run_times": {"this_property": ["r²SCAN+rVV10 finite-difference Γ-point phonons with their ground state (8 atoms, 75 k-points): 32 s on 16 vCPUs (AMD EPYC).", "r²SCAN DFPT permittivity and Born charges with their ground state (8 atoms, 75 k-points, further k-points of its own for the field's response): 53 s on 4 vCPUs (AMD EPYC).", "r²SCAN+rVV10 single point with Berry-phase polarisation, 5 runs (8 atoms, 5×5×5 k-mesh): 16 to 23 s each on 4 vCPUs (AMD EPYC), summing to 1.7 min.", "Together these used 19 vCPU-minutes."]}}